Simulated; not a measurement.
{"formula": "Na3MnOS3", "space_group": "Cmc2_1", "property": "effective masses", "method": {"name": "r²SCAN without spin–orbit coupling or phonons, as the bare bands' conductivity masses, averaged over each edge's carriers at 300 K", "program": "The DFT code and BoltzTraP2 26.3.1", "known_error": "We have no test on magnets or on bands as narrow as its holes', whose masses depend strongly on the functional, and whose real carriers often hop as small polarons."}, "notes": ["A carrier's mass is the harmonic mean over directions.", "The distance to the next band is the least at one k-point, among the states within 0.1 eV of the edge.", "A density-of-states mass is that of one band with both spins which would hold as many carriers.", "The moments are held in their order, which a real crystal may have lost at 300 K. Another order, even of nearly the same energy, can halve or double a heavy mass.", "Coordinates of k are in the reciprocal axes of the conventional cell.", "The remaining notes are on the crystal's structure and ground state.", "r²SCAN can choose the wrong magnetic order, or give one to a crystal that really has none."], "caution": "The crystal's structure or ground state is in some doubt; see the notes after the results.", "values": {"electron_mass_mₑ": 1.9, "electron_masses_by_direction_mₑ": {"along b": 1.6, "along a": 1.9, "along c": 2.4}, "electron_density_of_states_mass_mₑ": 1.8, "effective_density_of_conduction_states_at_300_K_per_cm3": 6e+19, "conduction_bottom_at": "near k = (0.11, 1, 0)", "distance_to_the_next_conduction_band_of_its_spin_eV": 0.04, "distance_to_the_conduction_bottom_of_the_other_spin_eV": 0.68, "hole_mass_mₑ": 7.3, "hole_masses_by_direction_mₑ": {"along c": 6.5, "along b": 6.6, "along a": 9.8}, "hole_density_of_states_mass_mₑ": 3.8, "effective_density_of_valence_states_at_300_K_per_cm3": 1.9e+20, "valence_top_at": "near k = (0.11, 1, 0)", "distance_to_the_next_valence_band_of_its_spin_eV": 0.0, "distance_to_the_valence_top_of_the_other_spin_eV": 0.28}, "structure": {"cell": {"a": 9.606, "b": 11.672, "c": 5.896}, "sites": [["Na", "4a", 0, 0.1231, 0], ["Na", "8b", 0.2063, 0.3803, 0.0348], ["Mn", "4a", 0, 0.2959, 0.4259], ["O", "4a", 0, 0.3033, 0.1468], ["S", "4a", 0, 0.1185, 0.5195], ["S", "8b", 0.1846, 0.3712, 0.5511]], "relaxed_in": "r²SCAN", "starting_structure": "a calculated one from the Open Quantum Materials Database"}, "ground_state": {"method": "r²SCAN", "program": "dft", "energy_above_hull_meV_per_atom": 129, "magnetic_order": "ferromagnetic"}, "notes_on_the_results": {"notes": ["The remaining notes are on the crystal's structure and ground state.", "Without a U, the gap in r²SCAN of a compound with moments on an open d shell can be several times too narrow."]}, "run_times": {"this_property": ["r²SCAN single point with band energies, 6 runs (16 atoms, 128 k-points, spin-polarised): from 22 s (bands at 1 k-point) to 78 s (bands at 222 k-points) on 16 vCPUs, summing to 3.9 min.", "BoltzTraP2, band interpolation and Boltzmann transport (16 atoms, 11 bands, 487 irreducible k-points): 5 s on 4 vCPUs (AMD EPYC).", "Together these used 62 vCPU-minutes."]}}